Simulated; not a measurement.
{"formula": "BaLaTe4", "space_group": "C2/m", "property": "a calculation that gave no result", "of": {"calculation": "the phonons' Boltzmann equation", "settings": {"functional": "r2SCAN", "temperature": 300, "grain": 100}}, "method": {"name": "the phonons' Boltzmann equation, for the crystal as relaxed in r²SCAN+rVV10", "program": "dft"}, "caution": "Some of these results are doubtful; see the notes after them.", "structure": {"cell": {"a": 16.134, "b": 6.27, "c": 10.82, "beta": 127.89}, "sites": [["Ba", "4i", 0.1022, 0, 0.3054], ["La", "4i", 0.3686, 0, 0.241], ["Te", "4i", 0.0973, 0, 0.6458], ["Te", "4i", 0.379, 0, 0.5522], ["Te", "8j", 0.1369, 0.2544, 0.0378]], "relaxed_in": "r²SCAN+rVV10", "starting_structure": "a calculated one, made by putting other elements into a structure from the Materials Project or the Crystallography Open Database and relaxing it with the learned potential PET-OMat"}, "ground_state": {"method": "r²SCAN+rVV10", "program": "dft", "energy_above_hull_meV_per_atom": 36, "magnetic_order": "none"}, "notes_on_the_results": {"notes": ["The conductivity isn't settled, since the fitted force constants miss the harmonic forces by 6.9%, where the limit is 5%. That is a failure of the fit, which in a magnet or a metal can come of the electrons changing their state as the atoms move."]}, "run_times": {"this_calculation": ["Drawing of randomly displaced supercells: 1 s on 4 vCPUs (AMD EPYC).", "r²SCAN+rVV10 single point, 122 runs: from 16 s (36 atoms, 18 k-points) to 3.9 min (60 atoms, 32 k-points) on 16 vCPUs, summing to 2.0 h.", "phono3py, harmonic phonons, after a fit of force constants to given forces (12 atoms, 770 q-points): 68 s on 16 vCPUs (AMD EPYC).", "Together these used 33 vCPU-hours."]}}